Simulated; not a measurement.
{"formula": "Li8PoO6", "space_group": "R-3", "property": "electric field gradients and quadrupole couplings", "method": {"name": "r²SCAN", "program": "dft", "known_error": "In our tests on 74 crystals, 83 quadrupole couplings of various elements lay typically 10% from the measured ones, and within 25% four times in five, though small ones can be far off."}, "notes": ["The gradients are for atoms at rest. Vzz is the tensor's principal value of largest size. A coupling is the size of eQVzz/h, for the isotope's tabulated quadrupole moment Q (Stone, IAEA, INDC(NDS)-0833, 2021). A site's number counts its element's sites in the structure's order.", "Spin–orbit coupling is left out, which can move the gradients at and beside Po. In our tests it moved some heavy elements' by next to nothing, and Bi's in Bi₂Se₃ by over half.", "We haven't compared a gradient at Po with measurement, so the known error doesn't cover it.", "The remaining notes are on the crystal's structure and ground state.", "Nearly all the compounds of Po from which the hull is built are copies of like elements' compounds, so a missing competing phase is likelier than usual.", "Without spin–orbit coupling, the gap in r²SCAN of a compound of Pb, Bi or Po can be far wider than the real one, as it is in PbTe and Bi₂Te₃.", "With spin–orbit coupling a gap in r²SCAN is usually too narrow, so it needn't be nearer the real one than the gap without."], "values": {"sites": {"Li1": {"Vzz_1e21_V_per_m2": 0.084, "asymmetry": 0.0, "Vzz_axis": "along c", "isotope": "7Li", "quadrupole_coupling_size_MHz": 0.081, "highest_NQR_line_MHz": 0.041}, "Li2": {"Vzz_1e21_V_per_m2": -0.114, "asymmetry": 0.68, "Vzz_axis": "towards a neighbouring O", "isotope": "7Li", "quadrupole_coupling_size_MHz": 0.11, "highest_NQR_line_MHz": 0.059}, "Po": {"Vzz_1e21_V_per_m2": -0.86, "asymmetry": 0.0}, "O": {"Vzz_1e21_V_per_m2": 3.31, "asymmetry": 0.23, "isotope": "17O", "quadrupole_coupling_size_MHz": 2.05, "highest_NQR_line_MHz": 0.609}}}, "structure": {"cell": {"a": 5.584, "c": 16.013}, "sites": [["Li", "6c", 0, 0, 0.3563], ["Li", "18f", 0.018, 0.311, 0.2103], ["Po", "3a", 0, 0, 0], ["O", "18f", 0.0042, 0.3546, 0.7528]], "relaxed_in": "r²SCAN", "starting_structure": "a guess, made by putting other elements into another crystal's structure, with its cell estimated from like compounds, by learned potentials and a fit to DFT's volumes"}, "ground_state": {"method": "r²SCAN", "program": "dft", "energy_above_hull_meV_per_atom": 17, "magnetic_order": "none"}, "run_times": {"this_property": ["r²SCAN single point with electric field gradients (15 atoms, 320 k-points): 11 s on 4 vCPUs (Intel Xeon)."]}}